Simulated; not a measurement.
{"fragment": "SiH3SiH2", "formula": "Si2H5", "covered_by": "Cl*, 14 in the cell, or 10.3 a nm²", "face": "C54-TiSi₂(111)", "about": "Part of a network of reactions for the thermal atomic layer deposition of TiSi2 on itself. The slab was cut from the crystal at rev-vdW-DF2's lattice (a = 4.805, b = 8.267, c = 8.541 Å), and is 6.9 Å thick, with its lowest 42% of atoms held and Si outermost. In rev-vdW-DF2 it had the lowest surface energy of 26 endings of 9 low-index faces that aren't polar, each in its smallest cell, at chemical potentials midway between those of the film's equilibria with its two neighbouring solids. In rev-vdW-DF2's tests of this slab with Cl, CO and an adatom, a finer k-mesh than the energies' moved an energy of adsorption by up to 0.01 eV (1.1%), a wider cell (where the site was the same) by 0.006 eV (0.5%), and more held layers by 0.04 eV (3.5%), where the percentages are of those energies' mean size. The film is taken to be this form of the crystal, though it may grow in another, or be amorphous.", "method": "Plane-wave PAW DFT in our DFT code. rev-vdW-DF2 made the structures and vibrations, from starts that learned potentials proposed, and r²SCAN+rVV10, optB88-vdW and RPBE are single points on those structures. optB88-vdW is close kin to rev-vdW-DF2, so their agreement shows little. RPBE has no dispersion, so it binds large fragments too weakly, to the slab and to each other. A star marks what is adsorbed. Energies are electronic, with no zero-point energy unless they say so. PET-MAD ran with D3 dispersion. The slab is Ti24Si48, with its lowest 30 atoms held, in a cell of 1.36 nm² by 25 Å, with a dipole correction. Its k-mesh is 2×2 shifted for structures and 3×3 for energies, which are extrapolated from a Gaussian smearing of 0.2 eV. Each energy had a search for lower electronic states. rev-vdW-DF2's also tested for a magnet, and the other methods have spin only where it found one. In a bond or a structure the slab's atoms are marked (s) and the layer's (l), and z is from the slab's highest atom under the layer alone. Atoms count as bonded within 1.22 times the sum of their covalent radii plus 0.1 Å, and hollows of different stacking aren't told apart. Wavenumbers are with the slab held still, so by the reduced mass the stretch of a bond to one of its atoms is too low, by up to about half where that atom is much the lighter. The layer is held still too, so the stretch of a heavy atom's bond to one of its light atoms can be several times too low. The layer's copies are spectators, and whatever the equation names is added to them. Every structure has that same count, which stay whole on the slab but are arranged anew, and its energy is taken against the layer alone, as its own search arranged it, which needn't be the lowest way. What is added can squeeze the spectators into the rest of a small cell, which can cost more than on a wide face at this coverage. Only a metal atom that is added, bare or in a complex, may bond to spectators, and not if one of its ligands is their like. Any other bond to one counts as another species, and so as another step. Whether such a layer would form, or last at a process's temperature, isn't tested here.", "the_layer_alone_in_rev-vdW-DF2": {"copies_by_their_bonds": {"Cl to 1 Si and 1 Ti": 6, "Cl to 1 Si": 6, "Cl to 1 Si and 2 Ti": 2}, "it_rebuilds_the_face": "It moves atoms of the slab by up to about 1.6 Å."}, "known_errors": ["Against 9 binding energies of H, O and small molecules on Ru, Rh and Ir, derived from measurements, the mean absolute error was 0.33 eV (29% of the mean size) in rev-vdW-DF2, 0.49 (43%) in r²SCAN+rVV10, 0.33 (29%) in optB88-vdW and 0.29 (25%) in RPBE. In rev-vdW-DF2, all of them were too strong. RPBE's error is mostly that of NH₃ and two alkanes, which it binds too weakly or not at all. In rev-vdW-DF2, 7 differences between them of over 0.2 eV (0.61 on average) were 25% off, and 100% had the right sign. So rev-vdW-DF2 missed our pass mark (0.2 eV and 25%, with differences under 50% off and 85% right in sign). Trends between faces are barely tested. No measured case had a halogen, a precursor or a large ligand, or was on Mo or a compound.", "That check is of clean faces. Among spectators only two values were checked, water's binding among O on Ru and CO's barrier to burning among O on Rh (with 0.44 of a layer, against the measured 0.5), and the mean absolute error was 0.18 eV (20% of the mean size) in rev-vdW-DF2, 0.33 (37%) in r²SCAN+rVV10, 0.18 (21%) in optB88-vdW and 0.27 (30%) in RPBE. These are too few for a pass.", "A lower arrangement may exist. A fragment that is no step's reactant has seldom had such a start.", "Of 161 random states and tops on covered faces, a search twice as long from another seed found one lower by over 0.1 eV for 29 (18%), by 1.12 eV at most, and only a higher one for 25. It found one for 1 of the 2 that had none.", "In 14 random cases with no spin in the narrower cells, VASP's r²SCAN+rVV10 gave the saddles' heights over their two ends within 0.008 eV of this program's on average (1.0% of their mean size), and 0.04 eV at worst."], "search": "The learned potential PET-MAD relaxed 68 starts, and then 48 changes to the lowest. Some were set aside, as a spectator rose out of contact with the slab (23 starts); one of the slab's atoms left its site (10 starts); it bonded to a spectator (5 starts). Another learned potential relaxed the lowest again. DFT relaxed 4 of the proposed structures.", "reaction": "2 SiH4(g) → SiH3SiH2* + 1.5 H2(g)", "its_energy_eV": {"covered": {"rev-vdW-DF2": -0.26, "r²SCAN+rVV10": -0.21, "optB88-vdW": -0.32, "RPBE": 0.88, "range": "1.20 eV, 287% of their mean size (0.11 eV without RPBE)", "signs": "differ, but only by RPBE's"}, "clean": {"rev-vdW-DF2": -0.53, "r²SCAN+rVV10": -0.53, "optB88-vdW": -0.48, "RPBE": 0.12}}, "rise_from_the_clean_face_eV": {"rev-vdW-DF2": 0.27, "r²SCAN+rVV10": 0.32, "optB88-vdW": 0.16, "RPBE": 0.75, "range": "0.59 eV, 157% of their mean size (0.16 eV without RPBE)", "signs": "agree"}, "in_rev-vdW-DF2": {"bonded": "Si to 1 Si", "bonded_on_the_clean_face": "Si to 1 Si and 1 Ti; H to 1 Ti", "bonds_to_the_slab_Å": {"Si1–Si(s)": [2.39]}, "own_bonds_Å": {"Si1–H2": 1.5, "Si1–H3": 1.5, "Si1–Si4": 2.35, "Si4–H5": 1.49, "Si4–H6": 1.49, "Si4–H7": 1.49}, "bader_charge_e": 0.19, "bader_charges_e": {"Si1": 1.33, "H2": -0.62, "H3": -0.62, "Si4": 2.02, "H5": -0.63, "H6": -0.64, "H7": -0.64}, "work_function_eV": {"the_layer_alone": 5.46, "with_it": 5.28}, "wavenumbers_cm-1": "44 75 109 127 150 253 360 422 481 500 657 675 839 891 911 917 2129 2142 2150 2167 2175", "to_the_nearest_spectators_Å": ["H5–Cl(l) 3.07", "H2–Cl(l) 3.14", "Si1–Cl(l) 3.35"], "structure_Å": "Si1 0.00 0.00 2.00; H2 -0.06 -1.49 2.08; H3 1.36 0.44 2.46; Si4 -1.61 0.98 3.40; H5 -1.58 2.47 3.24; H6 -1.26 0.63 4.80; H7 -2.98 0.48 3.09; Si(s) -0.31 0.44 -0.33; Cl(l) -3.09 4.57 1.60; Cl(l) 1.37 -3.79 0.48; Cl(l) 2.40 -0.93 -0.14"}, "notes_on_the_results": {"doubts": ["SiH3SiH2*, with the layer, moves an atom of the slab by about 2.09 Å, so it doesn't simply lie on the face as that was cut."]}, "run_times": ["a search for a fragment's layers with the learned potential PET-MAD (96 atoms): 2,036 s on 16 vCPUs (AMD EPYC).", "anneals by molecular dynamics, and relaxations with a learned potential, and not DFT (86 atoms): 77 s on one shared H100.", "relaxations with a learned potential, and not DFT, 2 runs (86 to 93 atoms): 1 to 2 s each on one shared H100.", "rev-vdW-DF2 relaxation of a slab in our DFT code, 9 runs (86 to 93 atoms): 74 to 459 s each on 16 vCPUs (AMD EPYC, Intel Xeon).", "rev-vdW-DF2 single point on a slab in our DFT code, with a search for lower electronic states, 4 runs (86 to 93 atoms): 26 to 343 s each on 16 vCPUs (AMD EPYC).", "a search for a fragment's poses with the learned potential PET-MAD (79 atoms): 205 s on 16 vCPUs (AMD EPYC).", "a search for a fragment's poses among spectators with the learned potential PET-MAD (93 atoms): 648 s on 16 vCPUs (AMD EPYC).", "r²SCAN+rVV10 single point on a slab in our DFT code, with a search for lower electronic states, 2 runs (86 to 93 atoms): 114 to 192 s each on 16 vCPUs (AMD EPYC).", "optB88-vdW single point on a slab in our DFT code, with a search for lower electronic states, 2 runs (86 to 93 atoms): 60 to 93 s each on 16 vCPUs (AMD EPYC, Intel Xeon).", "RPBE single point on a slab in our DFT code, with a search for lower electronic states, 2 runs (86 to 93 atoms): 40 to 42 s each on 16 vCPUs (AMD EPYC).", "rev-vdW-DF2 force constants of an adsorbate by finite differences in our DFT code, 2 runs (93 atoms): 273 to 468 s each on 16 vCPUs (AMD EPYC, Intel Xeon)."]}